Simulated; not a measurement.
{"what": "The least recoil energy that knocks OH off a surface, as in sputtering and in the ion step of plasma atomic layer etching", "surface": "hydroxylated α-Al₂O₃(0001), with 5.1 terminal OH and 5.1 bridging OH per nm²", "kick": "It's given to the group OH, led by its O, along the outward normal. All its atoms get the same velocity, whereas a real collision usually hits one. Of a recoil of the O alone, only 94% would be the motion of the group as a whole, so its threshold could be quite different.", "series": "Other records change the material, its ending, the modifier, its coverage, the kicked atoms or the angle.", "method": "Born–Oppenheimer molecular dynamics in plane-wave PAW DFT, with r²SCAN in VASP, a cutoff of 400 eV and no dipole correction. It has Γ alone, Gaussian smearing of 0.08 eV, whose free energy it follows, and the PAW files Al, H and O.", "search": "The kicked atoms are given one common velocity, and the rest start still, at 0 K. Velocity Verlet moves them on VASP's forces, with no thermostat and a time step that keeps each move under about 0.1 Å. As bonds stretch, the electrons are solved again from spin-polarised starts, and a lower state is taken. A trial near the threshold then goes back to about where that state became the lower. The energy that it still gains is added to the outward motion of the kicked atoms and their ligands. A trial ends once the leading atom has turned back, or has come clear, with whatever it carries, by 2.5 Å more than the covalent radii's sum and at least 4 Å, or by 0.8 Å less once it's over the whole slab and pulled by under 0.2 eV/Å. One that does neither in 1.6 ps or 700 steps, or that nears the slab's next image, counts as not leaving. One that is clear counts as leaving if it has energy to spare. That is its kinetic energy along the normal, less the binding that remains and the numerical drift of the total energy, of which a hot molecule, or one with atoms that weren't kicked, is charged only its rise's share. The binding comes from the slab and the fragment calculated apart, each neutral and as it stands. Kicks are tried until one that takes it off and one that doesn't lie within 6%. That assumes that a stronger kick never does less, which can fail where the atom runs into others or can take them with it. Where that seemed likely, a weaker kick was tried too.", "limits": "This is one site and one direction, and counts only the first flight. What leaves is taken to be neutral, and the electrons stay in their lowest state that was found. Their total spin is free to change, which a real flight may be too quick for, and would then cost more. There are no vibrations, which would spread the threshold, and no spin–orbit coupling, which would lower it for a heavy open-shell atom. It isn't the ion energy at which sputtering begins, since an ion passes on only part of its energy, and that has to be turned outwards.", "check_against_measurements": "Three thresholds in r²SCAN were checked against electron-beam damage. A threshold's largest part is the energy to free an atom, which was checked by 24 elements' cohesive energies, without zero-point or spin–orbit terms. In r²SCAN those are a mean of 0.36 eV (6%) off, and the differences between elements 0.51 eV (25%), of which 94% have the right sign. The three thresholds meet the marks that were set beforehand, and those differences miss theirs, of 20%. Neither check has a surface of this sort, so it's unchecked.", "slab": "Al₅₆H₂₈O₉₈, over 137 Å². The slab was cut from the bulk crystal, with 4 Al–O₃–Al layers, of which the lowest is held. Water was split on it, at places that were sought with the learned potential PET-MAD and ranked in r²SCAN+rVV10. Its back has the same ending, which is held too. Its lattice is r²SCAN+rVV10's, from our DFT code. Its free atoms were relaxed in r²SCAN in VASP, to a largest force of 0.04 eV/Å.", "threshold_in_r²SCAN": {"eV": 6.72, "between_eV": [6.479, 6.835], "found": "where the spare energy vanishes, by interpolation", "the_O_leaves_just_above_it_as": "OH", "ratio_to_the_frozen_removal_energy": 1.13}, "the_kicked_atoms": {"about": "In r²SCAN, before the kick. Bonds are judged by distance, up to 1.25 times the covalent radii's sum, but none is counted between a compound's cations, and only one for an H on a non-metal. Bader's charges scatter by about 0.1 e between like atoms.", "kicked_mass_Da": 17.0, "depth_of_the_O_under_the_highest_atom_Å": 0.61, "bonds_to_the_rest_Å": {"O–Al": [1.7]}, "bonds_within_the_group_Å": {"O–H": [0.96]}, "Bader_charges_e": {"the_kicked_O": -1.45, "the_whole_group": -0.82, "mean_of_the_atoms_that_hold_it": {"Al": 2.47}}, "the_slab's_gap_on_these_k_points_eV": 5.79}, "frozen_removal_energy": {"about": "The energy to take the kicked atoms far away with every atom frozen, theirs and the slab's, as single points on the r²SCAN structure. The slab and the free atoms are each neutral, and each the lowest that a few starting spins led to. The other methods start from r²SCAN's electronic states, and only rVV10 has long-range dispersion. Nothing relaxes, so it's more than a desorption energy.", "eV": {"r²SCAN": 5.92, "r²SCAN+rVV10": 5.97, "PBEsol": 6.15, "RPBE": 5.62, "HSE06": 5.84}, "the_methods": "agree that it costs energy", "spread_eV": 0.53, "spread_%_of_r²SCAN's": 9.0, "moments_in_r²SCAN_μB": {"free OH": 1, "the slab that is left": 1.0}}, "trials_in_r²SCAN": [{"kick_eV": 6.479, "outcome": "OH comes clear, but would fall back", "after_fs": 82, "steps_calculated": 59, "highest_rise_of_the_group's_centre_Å": 2.84, "kinetic_energy_along_the_normal_eV": 0.15, "binding_that_remains_eV": 0.39, "spare_eV": -0.32, "gained_by_changes_of_spin_state_eV": 0.02, "drift_of_the_total_energy_%_of_the_kick": 1.3}, {"kick_eV": 6.835, "outcome": "OH leaves", "after_fs": 68, "steps_calculated": 50, "highest_rise_of_the_group's_centre_Å": 2.96, "kinetic_energy_along_the_normal_eV": 0.54, "binding_that_remains_eV": 0.3, "spare_eV": 0.16, "gained_by_changes_of_spin_state_eV": 0.02, "drift_of_the_total_energy_%_of_the_kick": 1.2}, {"kick_eV": 8.589, "outcome": "OH leaves", "after_fs": 46, "steps_calculated": 38, "highest_rise_of_the_group's_centre_Å": 3.06, "kinetic_energy_along_the_normal_eV": 2.46, "binding_that_remains_eV": 0.19, "spare_eV": 2.19, "gained_by_changes_of_spin_state_eV": 0.02, "drift_of_the_total_energy_%_of_the_kick": 0.9}], "the_slowest_flight_that_left": {"about": "In r²SCAN, after the kick of 6.835 eV. The rise, the kinetic energy and the pull are along the normal, for the centre of mass of the kicked atoms with any ligands that hung on them, less any that have broken away. Their moment is that within the PAW spheres, which hold only part of it.", "columns": ["fs", "rise_Å", "kinetic_energy_eV", "the_cell's_potential_energy_eV", "pull_back_eV_per_Å", "moment_μB"], "rows": [[6.39, 0.53, 5.13, 1.68, 4.29, 0.0], [14.08, 1.05, 3.13, 3.4, 3.29, 0.0], [23.03, 1.52, 1.82, 4.64, 2.34, 0.0], [36.53, 2.05, 1.07, 5.58, 0.97, 0.54], [51.53, 2.52, 0.72, 5.94, 0.54, 0.61]], "hardest_pull_eV_per_Å": 4.29, "at_a_rise_of_Å": 0.53, "as_OH_comes_clear": {"angle_from_the_normal_deg": 1, "kinetic_energy_of_its_sideways_motion_eV": 0.0, "kinetic_energy_of_its_rotation_and_vibration_eV": 0.01, "kinetic_energy_of_the_slab_eV": 0.28, "largest_move_of_an_atom_of_the_slab_Å": 0.36}}, "tests_of_the_method": {"The frozen removal energy in r²SCAN on a shifted 2×2 mesh": {"eV": 5.92, "difference_eV": 0.0, "difference_%": 0.0}, "The frozen removal energy in r²SCAN with harder or semicore PAW files at 600 eV": {"eV": 5.9, "difference_eV": -0.02, "difference_%": -0.4}}, "structure": {"about": "In Å, with atoms counted from 0.", "cell": [[12.576, 0.0, 0.0], [-6.288, 10.891, 0.0], [0.0, 0.0, 26.4]], "symbols": ["H", "H", "H", "H", "H", "H", "H", "O", "O", "O", "O", "O", "O", "O", "H", "H", "H", "H", "H", "H", "H", "Al", "Al", "Al", "Al", "Al", "Al", "Al", "O", "O", "O", "O", "O", "O", "O", "O", "O", "O", "O", "O", "O", "O", "O", "O", "O", "O", "O", "O", "O", "Al", "Al", "Al", "Al", "Al", "Al", "Al", "Al", "Al", "Al", "Al", "Al", "Al", "Al", "O", "O", "O", "O", "O", "O", "O", "O", "O", "O", "O", "O", "O", "O", "O", "O", "O", "O", "O", "O", "O", "Al", "Al", "Al", "Al", "Al", "Al", "Al", "Al", "Al", "Al", "Al", "Al", "Al", "Al", "O", "O", "O", "O", "O", "O", "O", "O", "O", "O", "O", "O", "O", "O", "O", "O", "O", "O", "O", "O", "O", "Al", "Al", "Al", "Al", "Al", "Al", "Al", "Al", "Al", "Al", "Al", "Al", "Al", "Al", "O", "O", "O", "O", "O", "O", "O", "O", "O", "O", "O", "O", "O", "O", "O", "O", "O", "O", "O", "O", "O", "Al", "Al", "Al", "Al", "Al", "Al", "Al", "H", "H", "H", "H", "H", "H", "H", "O", "O", "O", "O", "O", "O", "O", "H", "H", "H", "H", "H", "H", "H"], "positions": [[-2.3, 9.76, 2.0], [2.189, 8.203, 2.0], [12.078, 0.426, 2.001], [6.686, 6.653, 2.001], [-1.402, 5.098, 2.001], [7.579, 1.984, 2.002], [3.086, 3.545, 2.004], [3.509, 2.935, 2.608], [-0.982, 4.489, 2.608], [-1.886, 9.149, 2.608], [7.103, 6.042, 2.608], [2.608, 7.594, 2.608], [7.993, 1.37, 2.608], [6.199, 10.703, 2.608], [-0.028, 10.52, 4.068], [0.868, 5.855, 4.068], [4.464, 8.963, 4.068], [-3.622, 7.409, 4.068], [5.36, 4.297, 4.069], [9.855, 2.739, 4.071], [1.772, 1.181, 4.071], [-1.947, 9.3, 4.302], [3.443, 3.078, 4.302], [2.545, 7.744, 4.302], [-1.048, 4.634, 4.303], [6.138, 10.856, 4.303], [7.934, 1.521, 4.303], [7.036, 6.189, 4.303], [-0.588, 10.422, 4.856], [3.904, 8.866, 4.857], [1.209, 1.086, 4.858], [9.294, 2.642, 4.858], [-4.18, 7.31, 4.858], [0.311, 5.755, 4.858], [4.803, 4.198, 4.859], [1.997, 3.737, 5.012], [1.1, 8.405, 5.012], [10.981, 0.625, 5.012], [-2.493, 5.293, 5.012], [-3.392, 9.96, 5.012], [5.591, 6.848, 5.012], [6.489, 2.181, 5.012], [3.784, 1.529, 5.038], [-0.707, 3.085, 5.038], [6.479, 9.307, 5.038], [7.378, 4.64, 5.038], [2.887, 6.196, 5.038], [-1.605, 7.752, 5.038], [1.988, 10.864, 5.038], [3.54, 10.462, 5.858], [5.336, 1.127, 5.858], [0.844, 2.683, 5.858], [-4.545, 8.906, 5.858], [8.929, 4.239, 5.858], [-0.054, 7.351, 5.858], [4.438, 5.794, 5.858], [1.833, 5.188, 6.2], [-2.658, 6.744, 6.201], [10.816, 2.076, 6.201], [2.731, 0.521, 6.201], [6.324, 3.632, 6.2], [0.935, 9.856, 6.201], [5.426, 8.3, 6.201], [-0.187, 1.635, 7.097], [7.898, 3.191, 7.098], [4.305, 0.08, 7.097], [2.508, 9.414, 7.097], [7.0, 7.859, 7.098], [-1.085, 6.303, 7.097], [3.406, 4.747, 7.098], [4.949, 9.883, 7.127], [-3.135, 8.328, 7.127], [6.745, 0.548, 7.127], [10.338, 3.66, 7.127], [1.356, 6.772, 7.127], [2.254, 2.105, 7.127], [5.847, 5.216, 7.128], [-4.765, 10.299, 7.14], [9.607, 0.964, 7.14], [4.218, 7.188, 7.14], [-0.274, 8.744, 7.139], [0.624, 4.076, 7.139], [5.116, 2.52, 7.14], [8.709, 5.632, 7.14], [12.561, 0.005, 7.955], [2.68, 7.784, 7.956], [3.578, 3.117, 7.957], [-1.811, 9.34, 7.956], [7.171, 6.228, 7.957], [-0.914, 4.672, 7.956], [8.069, 1.56, 7.956], [-4.476, 8.81, 8.459], [3.609, 10.366, 8.459], [4.506, 5.699, 8.459], [8.998, 4.143, 8.459], [0.914, 2.587, 8.459], [0.016, 7.254, 8.459], [5.405, 1.031, 8.459], [7.46, 4.738, 9.276], [2.969, 6.294, 9.276], [6.562, 9.406, 9.276], [-0.624, 3.182, 9.276], [8.359, 0.071, 9.276], [-1.522, 7.85, 9.276], [3.867, 1.627, 9.276], [11.221, 0.488, 9.288], [-3.151, 9.823, 9.289], [1.34, 8.267, 9.288], [5.831, 6.712, 9.289], [6.73, 2.044, 9.288], [-2.253, 5.155, 9.288], [2.238, 3.6, 9.289], [1.086, 0.956, 9.319], [9.171, 2.512, 9.319], [3.781, 8.736, 9.319], [-0.71, 10.292, 9.319], [8.273, 7.18, 9.319], [0.188, 5.624, 9.319], [4.68, 4.068, 9.319], [5.353, 8.295, 10.221], [10.743, 2.071, 10.221], [-2.73, 6.739, 10.221], [1.76, 5.183, 10.221], [6.252, 3.627, 10.221], [0.863, 9.851, 10.221], [2.659, 0.516, 10.221], [-6.234, 10.802, 10.552], [-1.742, 9.247, 10.552], [2.749, 7.691, 10.552], [8.139, 1.468, 10.552], [-0.844, 4.579, 10.552], [3.647, 3.024, 10.553], [7.241, 6.135, 10.553], [-4.684, 10.394, 11.378], [-0.192, 8.837, 11.379], [8.791, 5.725, 11.379], [9.689, 1.058, 11.378], [4.298, 7.282, 11.378], [5.197, 2.614, 11.378], [0.706, 4.17, 11.379], [-1.998, 3.526, 11.406], [5.188, 9.75, 11.406], [1.595, 6.638, 11.406], [6.086, 5.082, 11.406], [6.985, 0.414, 11.406], [-2.897, 8.194, 11.406], [2.493, 1.97, 11.406], [-0.311, 1.504, 11.563], [-2.107, 10.838, 11.565], [2.383, 9.283, 11.562], [7.773, 3.059, 11.564], [3.282, 4.615, 11.564], [6.876, 7.727, 11.565], [-1.21, 6.171, 11.563], [9.131, 4.18, 12.116], [3.741, 10.404, 12.115], [4.64, 5.737, 12.116], [5.539, 1.069, 12.116], [1.046, 2.625, 12.116], [-4.342, 8.849, 12.116], [0.148, 7.292, 12.116], [2.723, 4.512, 12.357], [7.216, 2.954, 12.357], [11.706, 1.4, 12.355], [1.825, 9.179, 12.355], [6.317, 7.622, 12.358], [-2.665, 10.733, 12.358], [-1.768, 6.067, 12.356], [4.582, 5.884, 13.811], [9.072, 4.324, 13.811], [-4.395, 8.999, 13.811], [3.676, 10.545, 13.81], [0.085, 7.433, 13.811], [5.486, 1.219, 13.811], [0.985, 2.769, 13.81], [1.402, 2.161, 14.425], [9.49, 3.717, 14.425], [5.907, 0.614, 14.424], [4.092, 9.937, 14.425], [5.001, 5.277, 14.424], [-3.974, 8.393, 14.424], [0.501, 6.826, 14.425]], "held_atoms": [0, 1, 2, 3, 4, 5, 6, 7, 8, 9, 10, 11, 12, 13, 14, 15, 16, 17, 18, 19, 20, 21, 22, 23, 24, 25, 26, 27, 28, 29, 30, 31, 32, 33, 34, 35, 36, 37, 38, 39, 40, 41, 42, 43, 44, 45, 46, 47, 48, 49, 50, 51, 52, 53, 54, 55], "kicked_atoms": [168, 179], "direction_of_the_kick": [0, 0, 1], "moves_of_over_0.2_Å_by_the_end_of_the_trial_at_6.835_eV": {"O 137": [0.01, 0.02, 0.21], "O 151": [0.07, -0.09, 0.34], "Al 156": [0.01, 0.01, 0.25], "H 161": [-0.07, -0.02, 0.22], "O 168": [-0.04, -0.01, 2.97], "H 179": [0.09, -0.1, 2.75]}}, "run_times": ["r²SCAN relaxation in VASP (182 atoms): 482 s on 32 vCPUs (Intel Xeon).", "single point in VASP (r²SCAN), 9 runs (180 to 182 atoms): 165 to 735 s each on 32 vCPUs (AMD EPYC, Intel Xeon).", "single points of a free atom or molecule in VASP, in several spin states (r²SCAN), 5 runs (2 atoms): 46 to 106 s each on 16 vCPUs (AMD EPYC, Intel Xeon).", "a leg of a r²SCAN trajectory in VASP, 5 runs (182 atoms): 1,480 to 4,646 s each on 32 vCPUs (AMD EPYC, Intel Xeon).", "single points in VASP (r²SCAN, r²SCAN+rVV10, PBEsol, RPBE), 2 runs (180 to 182 atoms): 362 to 673 s each on 32 vCPUs (AMD EPYC).", "single points of a free atom or molecule in VASP, in several spin states (r²SCAN, r²SCAN+rVV10, PBEsol, RPBE) (2 atoms): 76 s on 16 vCPUs (AMD EPYC).", "r²SCAN single point in VASP, with Bader's charges by critic2 (182 atoms): 174 s on 32 vCPUs (AMD EPYC).", "single points in VASP (r²SCAN, HSE06), 2 runs (180 to 182 atoms): 931 to 1,419 s each on 32 vCPUs (AMD EPYC).", "single points of a free atom or molecule in VASP, in several spin states (r²SCAN, HSE06) (2 atoms): 108 s on 16 vCPUs (Intel Xeon)."]}